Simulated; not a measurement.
{"material": "amorphous Mg₀.₈Si₀.₂O₁.₂ on monolayer MoSe₂", "family": "amorphous insulators on monolayer channels", "design": {"channel": "MoSe2", "host": "Mg", "guest": "Si", "share": 0.2, "nitrogen": 0}, "what": "one periodic stack of amorphous Mg₀.₈Si₀.₂O₁.₂ and monolayer MoSe₂, with two interfaces", "formula": "Mg56Mo12H8O88Se24Si14", "method": "A stack is periodic, with one perfect trigonal prismatic sheet of 12 formula units between the two faces of a film of the insulator. The film was melted and quenched alone by the learned potential PET-MAD, with every mass set to 25 u, and four hydrogens on each face, which extra anions balance (two H₂O in an oxide). Restraints kept it within 21 Å, the anions apart, and each hydrogen on an anion near its face. That potential, with D3's dispersion, laid the sheet on the film and set the stack's height. Then r²SCAN+rVV10 relaxed its atoms for up to about eight steps at Γ, and r²SCAN at one other k-point lined up the sheet and the film's middle by the potentials at their atoms. The insulator's edges are medians over 6 cells of the glass alone, which PET-MAD quenched and r²SCAN relaxed. They are from PBE0 with 1/ε∞ of exact exchange, in one snapshot of PET-MAD's zero-point and 300 K vibrations. The sheet is cut from the 2H crystal, as r²SCAN+rVV10 relaxes that. Its edges are the free sheet's in HSE06, each moved as spin–orbit coupling moves r²SCAN's. The code is our DFT code, but for the crystal, the spin–orbit shifts and the glass's ε∞, which are VASP's.", "check_against_measurements": {"summary": "This method failed its check, against 20 barriers for holes by photoemission on MoS₂ and WS₂ of one or more layers. A change of insulator was 1.31 eV off (root mean square), where 0.5 was allowed and predicting no change gives 1.28. The values were 1.0 eV off, and the worst, one each of TiO₂ and ZnO, 2.5 eV. Three changes of channel on silica were 0.95 eV off, against 0.57. Six conduction edges by internal photoemission were from 0.4 eV too low to 1.4 eV too high. These figures are from before hydrogen was tethered to the anions in the melt. The channel's gap, which the barrier for electrons subtracts, is unchecked, as are the density, the permittivity and the bonds.", "properties": {}}, "caveats": ["The barriers rest on the dipoles of the film's faces, which the potential and the assumed amount of hydrogen set, and the standard errors leave that out. The potential feels no long-range field, and nothing keeps a film unpolarised. So a stack's barriers are for the film's middle, between faces whose own can differ by 2 eV. An insulator that is grown on a sheet may meet it quite differently, and its screening of the sheet's gap isn't included.", "A stack has a gap if r²SCAN gives it over 0.3 eV at its one k-point. The others are averaged in, and the mean is unsound if they are the majority.", "By our own rule, a cell is partly crystallised if its cations' strongest Bragg peak is over half a perfect crystal's. Glassy ones have 0.15 to 0.4 of it, and some lie between.", "The hybrid's gaps of these glasses can miss those of real films by about 2 eV either way. Silica's is 9.9 eV against a measured 8.9 (Afanas'ev and Stesmans, 2000).", "The quick quench leaves defects in some films, such as molecules of water, or silicon with under four anions."], "this_stack": {"electron_barrier_ev": 3.01, "hole_barrier_ev": 1.807, "r2scan_gap_at_one_k_point_ev": 0.942}, "mean_of_all_stacks": {"electron_barrier_ev": 2.784, "hole_barrier_ev": 2.032, "percent_with_a_gap": 100.0}, "partly_crystallised": false, "strongest_bragg_peak_of_the_cations": 0.21, "closest_pair_across_without_hydrogen": {"atoms": "Se–O", "angstrom": 3.01}, "hydrogens_on_no_anion": 0, "oxygens_with_two_or_more_hydrogens": 0, "silicons_with_under_four_anions": 0, "quench_ps": 15.0, "structure_from_learned_potential": {"lattice_angstrom": [[11.46, 0.0, 0.0], [-5.73, 9.924, 0.0], [0.0, 0.0, 27.347]], "sites_fractional": [["Mo", 0.1578, 0.6579, 0.0596], ["Se", 0.8263, 0.3261, 0.9981], ["Se", 0.8265, 0.327, 0.119], ["Mo", 0.3266, 0.9946, 0.0601], ["Se", 0.994, 0.6599, 0.9984], ["Se", 0.9916, 0.6588, 0.12], ["Mo", 0.1601, 0.1609, 0.0593], ["Se", 0.8284, 0.8288, 0.9987], ["Se", 0.8252, 0.8258, 0.119], ["Mo", 0.3244, 0.4916, 0.0578], ["Se", 0.9937, 0.1603, 0.9985], ["Se", 0.9928, 0.1604, 0.1194], ["Mo", 0.4939, 0.8277, 0.0584], ["Se", 0.1586, 0.4938, 0.9978], ["Se", 0.1598, 0.4922, 0.1194], ["Mo", 0.4933, 0.3271, 0.0589], ["Se", 0.1604, 0.9934, 0.9992], ["Se", 0.1589, 0.9937, 0.1201], ["Mo", 0.6612, 0.6593, 0.0576], ["Se", 0.3262, 0.3254, 0.998], ["Se", 0.327, 0.3281, 0.1192], ["Mo", 0.8264, 0.9941, 0.0589], ["Se", 0.4927, 0.6601, 0.9978], ["Se", 0.4937, 0.6584, 0.1163], ["Mo", 0.66, 0.1596, 0.059], ["Se", 0.3235, 0.8272, 0.0004], ["Se", 0.3268, 0.8255, 0.1196], ["Mo", 0.8264, 0.4932, 0.0585], ["Se", 0.4924, 0.159, 0.9989], ["Se", 0.4946, 0.1614, 0.12], ["Mo", 0.9933, 0.8258, 0.0593], ["Se", 0.6596, 0.4916, 0.9976], ["Se", 0.6601, 0.4942, 0.1189], ["Mo", 0.9934, 0.327, 0.0587], ["Se", 0.66, 0.9937, 0.998], ["Se", 0.6597, 0.9927, 0.1195], ["Mg", 0.6276, 0.7488, 0.5085], ["Mg", 0.3408, 0.6708, 0.6859], ["O", 0.7287, 0.9193, 0.364], ["Mg", 0.384, 0.5399, 0.264], ["Si", 0.3751, 0.7626, 0.4586], ["O", 0.0101, 0.0393, 0.3391], ["O", 0.0884, 0.5689, 0.2935], ["Mg", 0.4291, 0.8099, 0.2626], ["O", 0.9527, 0.3244, 0.6655], ["O", 0.4802, 0.9645, 0.725], ["Mg", 0.4527, 0.2659, 0.3233], ["Mg", 0.0644, 0.477, 0.6013], ["O", 0.314, 0.0742, 0.2955], ["O", 0.9498, 0.8621, 0.5341], ["O", 0.8407, 0.6928, 0.7969], ["Si", 0.5302, 0.6847, 0.7815], ["Mg", 0.0768, 0.9815, 0.591], ["Mg", 0.8522, 0.0866, 0.3302], ["Mg", 0.8636, 0.9757, 0.5317], ["O", 0.0681, 0.1183, 0.6315], ["Mg", 0.9299, 0.965, 0.6722], ["O", 0.6171, 0.3462, 0.583], ["Mg", 0.288, 0.7515, 0.8358], ["Mg", 0.0004, 0.7531, 0.8463], ["O", 0.3017, 0.0851, 0.4738], ["O", 0.4917, 0.7095, 0.2267], ["Mg", 0.3739, 0.9995, 0.5193], ["Si", 0.7824, 0.4488, 0.5879], ["O", 0.2032, 0.4946, 0.6544], ["O", 0.8219, 0.4955, 0.6447], ["O", 0.7985, 0.6455, 0.4054], ["Mg", 0.2828, 0.0648, 0.8058], ["Mg", 0.7662, 0.0434, 0.4256], ["Mg", 0.0738, 0.8789, 0.7507], ["Mg", 0.0673, 0.3767, 0.294], ["O", 0.9979, 0.4369, 0.4608], ["O", 0.4069, 0.3326, 0.6864], ["O", 0.4521, 0.9424, 0.3182], ["Mg", 0.3957, 0.937, 0.3874], ["O", 0.7372, 0.157, 0.7519], ["O", 0.4475, 0.6919, 0.4845], ["O", 0.2191, 0.172, 0.3973], ["O", 0.4396, 0.7478, 0.8035], ["O", 0.2824, 0.242, 0.792], ["O", 0.081, 0.6389, 0.3934], ["Mg", 0.9883, 0.6777, 0.6538], ["O", 0.9523, 0.8252, 0.6335], ["O", 0.5773, 0.4239, 0.3674], ["O", 0.4269, 0.5961, 0.7306], ["O", 0.9755, 0.6994, 0.7225], ["Mg", 0.8276, 0.8865, 0.7874], ["O", 0.5167, 0.0201, 0.5645], ["O", 0.5903, 0.5578, 0.5044], ["O", 0.7226, 0.9244, 0.479], ["Si", 0.4956, 0.5058, 0.3542], ["Mg", 0.111, 0.9881, 0.4976], ["Mg", 0.6376, 0.942, 0.7087], ["Mg", 0.5354, 0.0571, 0.787], ["Si", 0.0449, 0.0735, 0.3966], ["Mg", 0.5195, 0.4543, 0.5699], ["O", 0.786, 0.0109, 0.661], ["Si", 0.3442, 0.938, 0.6981], ["Mg", 0.6177, 0.4365, 0.6661], ["O", 0.218, 0.6805, 0.4756], ["O", 0.978, 0.9727, 0.7383], ["O", 0.8873, 0.2339, 0.2886], ["Mg", 0.6956, 0.6286, 0.8465], ["Mg", 0.9434, 0.3191, 0.404], ["O", 0.2223, 0.944, 0.3891], ["O", 0.1179, 0.4088, 0.3652], ["Mg", 0.5876, 0.6664, 0.6831], ["O", 0.5185, 0.7927, 0.6572], ["Mg", 0.2259, 0.6072, 0.3561], ["O", 0.0828, 0.3447, 0.5568], ["Mg", 0.0144, 0.7804, 0.4102], ["O", 0.3712, 0.9611, 0.8309], ["O", 0.2759, 0.0017, 0.7348], ["Mg", 0.7049, 0.3365, 0.8109], ["Mg", 0.4647, 0.3526, 0.8187], ["O", 0.2462, 0.3642, 0.4821], ["O", 0.2505, 0.7836, 0.6804], ["Mg", 0.7907, 0.3159, 0.7033], ["O", 0.636, 0.4247, 0.8585], ["Mg", 0.7665, 0.5686, 0.4861], ["Mg", 0.8004, 0.7876, 0.3579], ["O", 0.0954, 0.6659, 0.5973], ["Si", 0.8044, 0.1567, 0.806], ["O", 0.609, 0.2557, 0.6791], ["Mg", 0.0192, 0.7333, 0.5461], ["O", 0.9882, 0.6713, 0.4744], ["Si", 0.3039, 0.0936, 0.416], ["Si", 0.1847, 0.2943, 0.5362], ["Mg", 0.6485, 0.9155, 0.6109], ["Si", 0.0664, 0.5957, 0.4525], ["O", 0.5144, 0.5384, 0.804], ["Mg", 0.0814, 0.1502, 0.7703], ["Si", 0.4429, 0.0545, 0.2845], ["O", 0.089, 0.4812, 0.7425], ["Mg", 0.208, 0.3488, 0.4117], ["Mg", 0.2434, 0.2845, 0.6462], ["O", 0.095, 0.6541, 0.8347], ["Mg", 0.9014, 0.2846, 0.5205], ["Si", 0.7313, 0.4877, 0.3897], ["Mg", 0.5727, 0.8657, 0.856], ["O", 0.4112, 0.8082, 0.8947], ["Mg", 0.5406, 0.1586, 0.6165], ["O", 0.6663, 0.7781, 0.8335], ["O", 0.4309, 0.9743, 0.2314], ["O", 0.1, 0.9322, 0.8194], ["Mg", 0.6573, 0.0354, 0.5185], ["O", 0.8177, 0.1072, 0.5612], ["O", 0.8189, 0.4623, 0.7602], ["O", 0.6096, 0.576, 0.6238], ["O", 0.2008, 0.4195, 0.243], ["O", 0.5145, 0.2226, 0.7884], ["O", 0.6638, 0.054, 0.8358], ["O", 0.5693, 0.2055, 0.2896], ["O", 0.9755, 0.7835, 0.3351], ["Mg", 0.1311, 0.9605, 0.3242], ["O", 0.7513, 0.1788, 0.4718], ["O", 0.8091, 0.454, 0.3465], ["Mg", 0.6512, 0.2213, 0.4272], ["O", 0.9073, 0.0998, 0.8041], ["Si", 0.0956, 0.3991, 0.6972], ["O", 0.696, 0.5793, 0.7164], ["O", 0.7075, 0.8253, 0.5689], ["O", 0.3753, 0.6673, 0.31], ["O", 0.6075, 0.6574, 0.3419], ["O", 0.0937, 0.1302, 0.5283], ["O", 0.201, 0.9232, 0.5542], ["O", 0.3673, 0.0217, 0.6469], ["O", 0.4563, 0.1516, 0.394], ["O", 0.8194, 0.5855, 0.5558], ["O", 0.4362, 0.9259, 0.464], ["Mg", 0.7536, 0.2707, 0.3152], ["Mg", 0.3427, 0.4003, 0.7417], ["Mg", 0.9955, 0.4919, 0.7975], ["Mg", 0.9211, 0.1676, 0.6221], ["Mg", 0.4251, 0.5131, 0.4713], ["O", 0.0103, 0.9461, 0.4306], ["Mg", 0.7829, 0.7199, 0.5936], ["Mg", 0.5341, 0.7769, 0.3549], ["O", 0.3998, 0.4895, 0.3999], ["O", 0.7587, 0.1844, 0.3767], ["O", 0.6567, 0.7986, 0.744], ["O", 0.3139, 0.3398, 0.5736], ["Mg", 0.2602, 0.8441, 0.6087], ["Si", 0.8273, 0.6084, 0.7468], ["O", 0.1502, 0.2974, 0.7151], ["O", 0.7163, 0.4103, 0.4402], ["O", 0.3809, 0.7558, 0.3984], ["Mg", 0.9761, 0.6164, 0.331], ["O", 0.8602, 0.3102, 0.8269], ["O", 0.849, 0.6881, 0.8936], ["O", 0.8752, 0.3908, 0.5686], ["Mg", 0.4441, 0.202, 0.7177], ["O", 0.9832, 0.1653, 0.4149], ["O", 0.4129, 0.4147, 0.3072], ["H", 0.4351, 0.0136, 0.1996], ["H", 0.174, 0.377, 0.2116], ["H", 0.527, 0.7209, 0.1941], ["H", 0.1202, 0.5963, 0.2607], ["H", 0.3987, 0.9718, 0.8648], ["H", 0.661, 0.4236, 0.892], ["H", 0.8558, 0.7315, 0.9243], ["H", 0.3916, 0.7767, 0.9277]]}, "structure_after_r2scan": {"lattice_angstrom": [[11.46, 0.0, 0.0], [-5.73, 9.924, 0.0], [0.0, 0.0, 27.347]], "sites_fractional": [["Mo", 0.0796, 0.5864, 0.0557], ["Se", 0.7476, 0.254, 0.9941], ["Se", 0.7477, 0.2541, 0.116], ["Mo", 0.2464, 0.9198, 0.0552], ["Se", 0.9142, 0.5873, 0.9941], ["Se", 0.9133, 0.5866, 0.1163], ["Mo", 0.0805, 0.0867, 0.055], ["Se", 0.7475, 0.7548, 0.9947], ["Se", 0.7465, 0.7526, 0.1162], ["Mo", 0.2461, 0.4195, 0.0545], ["Se", 0.9133, 0.0862, 0.9942], ["Se", 0.915, 0.0877, 0.1162], ["Mo", 0.414, 0.7544, 0.055], ["Se", 0.0791, 0.4203, 0.9941], ["Se", 0.0802, 0.4193, 0.1158], ["Mo", 0.4135, 0.254, 0.055], ["Se", 0.0795, 0.9191, 0.9942], ["Se", 0.08, 0.92, 0.1158], ["Mo", 0.5805, 0.5873, 0.0549], ["Se", 0.2466, 0.2529, 0.9938], ["Se", 0.2468, 0.254, 0.1156], ["Mo", 0.7481, 0.9208, 0.0559], ["Se", 0.4136, 0.5874, 0.994], ["Se", 0.4122, 0.5855, 0.1149], ["Mo", 0.5814, 0.0878, 0.0552], ["Se", 0.2453, 0.7528, 0.9947], ["Se", 0.2474, 0.7537, 0.1162], ["Mo", 0.7478, 0.4206, 0.0552], ["Se", 0.4138, 0.0865, 0.9943], ["Se", 0.4136, 0.0873, 0.1155], ["Mo", 0.9133, 0.7527, 0.0552], ["Se", 0.5811, 0.4206, 0.9943], ["Se", 0.5803, 0.4207, 0.1157], ["Mo", 0.9136, 0.2532, 0.0551], ["Se", 0.5833, 0.922, 0.995], ["Se", 0.5806, 0.9209, 0.1161], ["Mg", 0.6457, 0.7648, 0.5088], ["Mg", 0.3511, 0.6805, 0.6853], ["O", 0.7465, 0.9347, 0.3642], ["Mg", 0.4043, 0.5548, 0.2626], ["Si", 0.3933, 0.7779, 0.4573], ["O", 0.029, 0.0562, 0.3382], ["O", 0.1077, 0.5875, 0.2925], ["Mg", 0.4509, 0.8252, 0.2606], ["O", 0.9633, 0.3352, 0.6666], ["O", 0.4945, 0.9749, 0.7288], ["Mg", 0.4684, 0.2776, 0.324], ["Mg", 0.083, 0.4936, 0.6002], ["O", 0.33, 0.0864, 0.2944], ["O", 0.9655, 0.8766, 0.5354], ["O", 0.8565, 0.7082, 0.8003], ["Si", 0.5263, 0.6863, 0.7798], ["Mg", 0.0915, 0.9942, 0.592], ["Mg", 0.8721, 0.104, 0.3313], ["Mg", 0.8814, 0.993, 0.533], ["O", 0.0817, 0.1308, 0.632], ["Mg", 0.9486, 0.9789, 0.6753], ["O", 0.6355, 0.3616, 0.5837], ["Mg", 0.3089, 0.7754, 0.8398], ["Mg", 0.0206, 0.7708, 0.8491], ["O", 0.3155, 0.0965, 0.4732], ["O", 0.513, 0.7235, 0.2235], ["Mg", 0.389, 0.0127, 0.5189], ["Si", 0.8009, 0.465, 0.5887], ["O", 0.2156, 0.504, 0.6549], ["O", 0.839, 0.5115, 0.6456], ["O", 0.8158, 0.6603, 0.4052], ["Mg", 0.3021, 0.085, 0.808], ["Mg", 0.7834, 0.0595, 0.4264], ["Mg", 0.0883, 0.895, 0.754], ["Mg", 0.085, 0.3945, 0.2929], ["O", 0.0149, 0.4526, 0.4597], ["O", 0.4199, 0.3448, 0.6855], ["O", 0.4706, 0.9568, 0.3169], ["Mg", 0.4143, 0.9532, 0.3863], ["O", 0.7532, 0.1767, 0.7553], ["O", 0.4676, 0.7082, 0.4827], ["O", 0.2371, 0.1871, 0.3965], ["O", 0.4562, 0.756, 0.8099], ["O", 0.2992, 0.2634, 0.7932], ["O", 0.099, 0.6546, 0.3925], ["Mg", 0.0064, 0.6932, 0.6559], ["O", 0.9689, 0.8398, 0.6352], ["O", 0.5957, 0.4388, 0.367], ["O", 0.4328, 0.5998, 0.7317], ["O", 0.9891, 0.7167, 0.7244], ["Mg", 0.8484, 0.9101, 0.7971], ["O", 0.529, 0.0314, 0.5656], ["O", 0.6089, 0.5736, 0.5046], ["O", 0.7418, 0.9411, 0.4799], ["Si", 0.5149, 0.5208, 0.353], ["Mg", 0.1251, 0.0029, 0.4977], ["Mg", 0.6539, 0.9537, 0.7132], ["Mg", 0.5546, 0.0775, 0.7892], ["Si", 0.0631, 0.0896, 0.3958], ["Mg", 0.5361, 0.4694, 0.5701], ["O", 0.8004, 0.0192, 0.6644], ["Si", 0.36, 0.9505, 0.7009], ["Mg", 0.637, 0.4523, 0.6667], ["O", 0.2366, 0.6945, 0.4747], ["O", 0.9897, 0.9868, 0.7425], ["O", 0.9054, 0.2503, 0.2889], ["Mg", 0.7189, 0.6572, 0.8525], ["Mg", 0.9616, 0.3375, 0.4025], ["O", 0.2389, 0.9576, 0.3882], ["O", 0.1368, 0.426, 0.3637], ["Mg", 0.6056, 0.6777, 0.6844], ["O", 0.5356, 0.8023, 0.662], ["Mg", 0.2449, 0.6244, 0.3544], ["O", 0.1031, 0.3645, 0.5553], ["Mg", 0.0336, 0.7967, 0.4093], ["O", 0.3916, 0.9816, 0.8341], ["O", 0.2916, 0.0155, 0.7371], ["Mg", 0.7209, 0.3572, 0.8136], ["Mg", 0.4838, 0.378, 0.8194], ["O", 0.265, 0.3794, 0.4808], ["O", 0.2661, 0.7967, 0.6822], ["Mg", 0.8067, 0.3332, 0.7055], ["O", 0.6529, 0.4472, 0.8613], ["Mg", 0.785, 0.5843, 0.4863], ["Mg", 0.8181, 0.8023, 0.3578], ["O", 0.1148, 0.6828, 0.5985], ["Si", 0.8206, 0.1774, 0.8096], ["O", 0.6259, 0.2713, 0.68], ["Mg", 0.0377, 0.7481, 0.5466], ["O", 0.0077, 0.6881, 0.4741], ["Si", 0.3197, 0.1068, 0.4154], ["Si", 0.2015, 0.3104, 0.5347], ["Mg", 0.6629, 0.9249, 0.6141], ["Si", 0.0846, 0.6117, 0.4516], ["O", 0.5404, 0.5702, 0.8105], ["Mg", 0.0941, 0.1667, 0.7723], ["Si", 0.4593, 0.068, 0.2833], ["O", 0.101, 0.4934, 0.7428], ["Mg", 0.2262, 0.3655, 0.4105], ["Mg", 0.2569, 0.2979, 0.6439], ["O", 0.1155, 0.6727, 0.8364], ["Mg", 0.9186, 0.2994, 0.5212], ["Si", 0.7492, 0.5024, 0.3899], ["Mg", 0.5999, 0.8827, 0.8603], ["O", 0.4306, 0.8272, 0.9002], ["Mg", 0.5573, 0.1736, 0.617], ["O", 0.7334, 0.8322, 0.8566], ["O", 0.4449, 0.9863, 0.2303], ["O", 0.1193, 0.9507, 0.8225], ["Mg", 0.6742, 0.0498, 0.5206], ["O", 0.8337, 0.1222, 0.5635], ["O", 0.8339, 0.4796, 0.7622], ["O", 0.6272, 0.5907, 0.6247], ["O", 0.2194, 0.4396, 0.2414], ["O", 0.5297, 0.242, 0.7899], ["O", 0.6797, 0.072, 0.8388], ["O", 0.5858, 0.2189, 0.2886], ["O", 0.9913, 0.7981, 0.3344], ["Mg", 0.1466, 0.9743, 0.3227], ["O", 0.7668, 0.1926, 0.4734], ["O", 0.8276, 0.4683, 0.347], ["Mg", 0.6678, 0.2358, 0.4286], ["O", 0.9266, 0.1245, 0.8075], ["Si", 0.1057, 0.4096, 0.6976], ["O", 0.7092, 0.5943, 0.7188], ["O", 0.7222, 0.8398, 0.57], ["O", 0.3951, 0.6831, 0.3078], ["O", 0.6263, 0.6726, 0.3401], ["O", 0.1076, 0.1465, 0.5271], ["O", 0.2181, 0.9391, 0.5552], ["O", 0.387, 0.0364, 0.6499], ["O", 0.4723, 0.1663, 0.3932], ["O", 0.8377, 0.6013, 0.5563], ["O", 0.4527, 0.9407, 0.4631], ["Mg", 0.7693, 0.2843, 0.3154], ["Mg", 0.3453, 0.4012, 0.7392], ["Mg", 0.013, 0.5103, 0.7988], ["Mg", 0.9321, 0.1772, 0.625], ["Mg", 0.4445, 0.5286, 0.4704], ["O", 0.027, 0.9616, 0.4297], ["Mg", 0.8013, 0.7364, 0.5939], ["Mg", 0.5525, 0.7914, 0.3544], ["O", 0.4191, 0.5071, 0.3984], ["O", 0.7752, 0.1996, 0.3774], ["O", 0.6649, 0.8094, 0.7538], ["O", 0.3296, 0.3527, 0.5726], ["Mg", 0.2788, 0.8628, 0.6097], ["Si", 0.842, 0.6257, 0.7496], ["O", 0.1576, 0.3055, 0.7151], ["O", 0.7332, 0.425, 0.4405], ["O", 0.3986, 0.7712, 0.3969], ["Mg", 0.993, 0.6315, 0.3303], ["O", 0.8756, 0.3308, 0.8304], ["O", 0.8799, 0.7181, 0.9008], ["O", 0.8942, 0.408, 0.5689], ["Mg", 0.4602, 0.2162, 0.7175], ["O", 0.0007, 0.1817, 0.4131], ["O", 0.4327, 0.4295, 0.3059], ["H", 0.438, 0.0207, 0.1986], ["H", 0.1924, 0.3873, 0.212], ["H", 0.5593, 0.7407, 0.1929], ["H", 0.1407, 0.6167, 0.2599], ["H", 0.4255, 0.0019, 0.8672], ["H", 0.6655, 0.4317, 0.8949], ["H", 0.8766, 0.7994, 0.9073], ["H", 0.4077, 0.7532, 0.922]]}, "definitions": "The barrier for holes is the channel's valence edge less the insulator's, and that for electrons is the insulator's conduction edge less the channel's. By our own rule, the glass's valence edge passes over one filled level for every 20 anions, which in oxides usually puts it 0.2 to 0.7 eV under the highest, and with nitrogen can put it further. Its conduction edge passes over up to as many empty levels that are spread over fewer than ten atoms.", "run_times": ["r²SCAN and HSE06 on the channel in our DFT code, 2 runs (3 to 12 atoms): 10 to 58 s each on 16 vCPUs (AMD EPYC).", "melt, quench and vibrations of the glass with PET-MAD, 6 runs (132 atoms): 2,830 to 3,625 s each on 4 vCPUs (AMD EPYC).", "r²SCAN relaxation of the glass in our DFT code, 6 runs (132 atoms): 139 to 285 s each on 16 vCPUs (AMD EPYC, Intel Xeon).", "levels of the glass in our DFT code, once with HSE06 and twice with dielectric-dependent PBE0, 6 runs (132 atoms): 309 to 537 s each on 16 vCPUs (AMD EPYC, Intel Xeon).", "melt and quench of the film with PET-MAD, 16 runs (166 atoms): 2,121 to 3,254 s each on 4 vCPUs (AMD EPYC).", "relaxation of the sheet on the film with PET-MAD and D3, 16 runs (202 atoms): 334 to 892 s each on 4 vCPUs (AMD EPYC, Intel Xeon).", "r²SCAN+rVV10 relaxation of the stack in our DFT code, 16 runs (202 atoms): 70 to 158 s each on 16 vCPUs (AMD EPYC, Intel Xeon)."]}